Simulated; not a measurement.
{"formula": "Y2GaSbO7", "space_group": "Imma", "property": "lattice thermal conductivity", "of": {"temperature_K": 600}, "method": {"name": "the phonons' Boltzmann equation with three-phonon, four-phonon and isotope scattering, and wave-like tunnelling between branches, on forces from r²SCAN", "program": "The DFT code, phono3py 4.13 and FourPhonon 1.3, with our own scripts for the force constants", "known_error": "In our tests near 300 K, some in PBEsol, crystals that were too anharmonic for this method or had imaginary modes came out at 0.3 to 4 times the measured value."}, "notes": ["The crystal is taken as perfectly ordered, and any mixing of its elements on one kind of site, as in a solid solution, would usually lower the conductivity, and greatly if their masses differ widely.", "An element's sites are numbered in the order in which the structure lists them.", "Wavevectors q are in the reciprocal axes of the conventional cell.", "The values leave out spin–orbit coupling.", "The remaining notes are on the crystal's structure and ground state.", "The gap in r²SCAN is typically 20 to 30% too narrow, by our tests."], "caution": "Some of these results are doubtful; see the notes after them.", "values": {"conductivity_W_per_m_K": null}, "structure": {"cell": {"a": 7.149, "b": 7.274, "c": 10.174}, "sites": [["Y", "4a", 0, 0, 0], ["Y", "4c", 0.25, 0.25, 0.25], ["Ga", "4d", 0.25, 0.25, 0.75], ["Sb", "4b", 0, 0, 0.5], ["O", "4e", 0, 0.25, 0.1263], ["O", "4e", 0, 0.25, 0.4194], ["O", "4e", 0, 0.25, 0.8331], ["O", "16j", 0.2046, 0.0391, 0.6257]], "relaxed_in": "r²SCAN", "starting_structure": "a guess, made by putting other elements into another crystal's structure, and relaxing or resizing it with learned potentials"}, "ground_state": {"method": "r²SCAN", "program": "dft", "energy_above_hull_meV_per_atom": 2, "magnetic_order": "none"}, "notes_on_the_results": {"notes": ["The conductivity isn't settled, since at 600 K the calculated widths of its phonons are on average 9.5% of their frequencies, and we trust this perturbation theory only up to 8%. The fitted force constants give no imaginary phonon.", "The solution itself came to 1.93 W/(m K), as a mean over directions. That and the figures below may be far off, and count as no values. In our tests, crystals that were too anharmonic mostly came out at 0.4 to 0.9 times their measured conductivities, but CuI at 4 times. The force constants were fitted to the forces in 64 randomly displaced supercells, with Born charges found by perturbation theory with r²SCAN.", "By direction, the solution came to 1.70 W/(m K) along a, 2.11 along b and 1.98 along c.", "The heat capacity is 3.19 MJ/(m³ K). In displacements as large as classical thermal motion's, the cubic forces are 19% of the harmonic ones. The strongest bonds set that figure, which says little of a loosely held atom. Over all the modes, most of which carry little heat, the phonons' widths are on average 9.5% of their frequencies. Four-phonon collisions make 19% of the scattering of those that carry the heat.", "Half of the heat is carried by phonons below 68 cm⁻¹, and nine tenths below 370, in a spectrum that reaches 795. Half is carried by free paths of over 9.8 nm, in modes that hold 0.31% of the heat capacity. Half is carried by phonons that are faster than 3.8 km/s, and half by those that live longer than 1.8 ps. These medians follow whichever modes still carry the heat, so more scattering can raise them.", "By frequency, in steps of 100 cm⁻¹ from zero, the shares of the heat are 68, 14, 6, 4, 2, 2 and 4%, with 2% above 700. By branch, counted from the lowest at each wavevector, the first 6 carry 8, 30, 7, 24, 3 and 1%, and the other 60 together 28%.", "These are the 8 modes with the largest shares of the heat on this mesh of 250 wavevectors, each with its number of equivalent wavevectors, its frequency, speed and lifetime, and their joint share: branch 4 at q = (0, 0, 1/5), ×2, 49 cm⁻¹, 7.3 km/s, 12 ps, 9.1%; branch 2 at q = (0, 1/5, 0), ×2, 39 cm⁻¹, 4.1 km/s, 20 ps, 7.7%; branch 4 at q = (0, 1/5, 0), ×2, 67 cm⁻¹, 7.0 km/s, 4.0 ps, 4.5%; branch 2 at q = (0, 1/5, 1/5), ×4, 47 cm⁻¹, 4.0 km/s, 7.9 ps, 4.4%; branch 4 at q = (1/5, 0, 0), ×2, 69 cm⁻¹, 7.1 km/s, 3.2 ps, 3.8%; branch 2 at q = (0, 0, 1/5), ×2, 27 cm⁻¹, 4.0 km/s, 14 ps, 3.3%; branch 1 at q = (0, 1/5, 1/5), ×4, 47 cm⁻¹, 3.8 km/s, 5.9 ps, 3.1%; branch 2 at q = (1/5, 0, 1/5), ×4, 47 cm⁻¹, 3.8 km/s, 5.2 ps, 2.7%. The modes nearest Γ also stand for the longer waves that the mesh misses, so their shares, and those of the lowest frequencies, depend on the mesh. The four-phonon rates are sampled at random, so the lifetime and share of a mode that is scattered mostly that way can be far off.", "It would be 16% higher without four-phonon scattering, the same with one isotope of each element, and the same by relaxation times. Tunnelling between modes gives 41% of it, or 0.80 W/(m K), which is left out of the shares of the heat above. Our own correction for the longest sound waves, which phono3py's mesh samples poorly, gives 11% of the conductivity. In grains of 100 nm, whose walls scatter every phonon, it is 1.73 W/(m K), or 90% as much. That includes 0.80 W/(m K) of tunnelling, which was calculated again with the walls' scattering added to the modes' widths. Of the heat in those grains, tunnelling aside, half is carried below 79 cm⁻¹ and nine tenths below 426, and the lowest three branches carry 42%. With tunnelling, the conductivity within such a grain is 1.61 W/(m K) along a, 1.85 along b and 1.73 along c. Tunnelling isn't calculated again for the mean values without four-phonon scattering and with one isotope of each element, but is held at 0.80 W/(m K).", "By the fitted force constants, the lowest optical mode at Γ is 38 cm⁻¹, with 97% of its kinetic energy on Y (84% on Y1 and 13% on Y2); and the lowest mode of the waves that double the cell, at q = (1/2, 0, 1/2), is 39 cm⁻¹, with 97% of its kinetic energy on Y (93% on Y1). Under 40 cm⁻¹ the fit can be off by tens of cm⁻¹, and can hide a weak instability. A mode can be low because its atoms are heavy, so these shares needn't show which atom is held most loosely.", "At 600 K its phonons are strongly damped. Heat then also shifts their frequencies, which is left out, and can change the value by a third or more.", "A separate calculation of its harmonic spectrum, by frozen waves, found no imaginary mode at its own wavevectors."]}, "run_times": {"this_property": ["Drawing of randomly displaced supercells: 2 s on 4 vCPUs (AMD EPYC).", "r²SCAN single point, 42 runs: from 7 s (110 atoms, 2 k-points) to 28 s (110 atoms, 2×2×2 k-mesh) on 16 vCPUs (AMD EPYC), summing to 9.1 min.", "r²SCAN single point, 26 runs: from 16 s (66 atoms, 4 k-points) to 33 s (88 atoms, 2 k-points) on 4 vCPUs (AMD EPYC), summing to 9.7 min.", "r²SCAN DFPT permittivity and Born charges with their ground state (22 atoms, 48 k-points, further k-points of its own for the field's response): 23 s on 16 vCPUs (AMD EPYC).", "phono3py and FourPhonon, phonon Boltzmann transport with three-phonon scattering and randomly sampled four-phonon processes, after a fit of force constants to given forces (22 atoms, 250 three-phonon q-points): 6.0 min on 16 vCPUs (AMD EPYC).", "Together these used 4.8 vCPU-hours."]}}